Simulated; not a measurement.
{"formula": "ThC2", "space_group": "C2/c", "property": "relaxed structure and ground state", "method": {"name": "B3LYP", "program": "dft", "in_general": "The crystal is relaxed with density functional theory in a plane-wave PAW code, using B3LYP, a hybrid functional that was fitted to molecules, with a fifth of exact exchange, with spin. DFT starts from a learned potential's guess (PET-MAD or PET-OMat) where that lies near the starting structure, and from the starting structure too where the guess goes far. A few collinear magnetic orders are tried wherever a moment survives, and the relaxation keeps the starting symmetry unless such an order lowers it. All this is at 0 K, for perfectly ordered crystals, without zero-point energy, spin–orbit coupling, a Hubbard U or long-range dispersion forces. Here r²SCAN relaxes each crystal first and searches its magnetic orders. B3LYP then relaxes it again on a coarser k-mesh, and its energy is corrected to the usual mesh by the change that r²SCAN shows between the two. In HSE06, where we tested it, that leaves an error of about 2 meV per atom in an insulator, and up to 20 in a metal. Where both functionals give a crystal no moments and a gap of over 0.15 eV, and r²SCAN shows that the coarser mesh displaces its structure, that is corrected in the same way."}, "notes": ["Thorium has no stable isotope, so this crystal is radioactive.", "B3LYP began from r²SCAN's result, and ran on a coarser k-mesh. Its energy is corrected to the usual mesh by the change that r²SCAN shows between the two, which in a metal leaves it uncertain by 5 to 20 meV per atom."], "structure": {"cell": {"a": 6.848, "b": 4.239, "c": 6.852, "beta": 102.49}, "sites": [["Th", "4e", 0, 0.2218, 0.25], ["C", "8f", 0.1991, 0.3629, 0.9466]], "relaxed_in": "B3LYP", "starting_structure": "a calculated one from the Materials Project", "before_relaxation": {"space_group": "C2/c", "cell": {"a": 6.728, "b": 4.269, "c": 6.728, "beta": 103.74}, "sites": [["Th", "4e", 0, 0.2111, 0.25], ["C", "8f", 0.1994, 0.3677, 0.9469]]}}, "values": {"volume_Å3_per_atom": 16.18, "density_g_per_cm3": 8.76, "formation_energy_eV_per_atom": -0.38, "band_gap_eV": 0.0, "magnetic_order": "none"}, "notes_on_the_results": {"notes": ["Relaxed ThC₂: space group C2/c, 6 atoms in the primitive cell, 16.18 Å³ per atom, 8.76 g/cm³", "Neighbours: Th has 10 C at 2.45 to 3.00 Å and 2 Th at 3.91 Å. C has 1 C at 1.31 Å and 5 Th at 2.45 to 3.00 Å.", "Formation energy: −0.380 eV per atom, from fcc Th (space group Fm-3m) and graphite (space group P6_3/mmc).", "Magnetism: no moments. No lower state with moments came from a search in r²SCAN.", "r²SCAN had relaxed the crystal to 15.67 Å³ per atom.", "Band gap (B3LYP): none, so it is a metal."]}, "run_times": {"this_calculation": ["r²SCAN single point, 7 runs (6 atoms): from 4 s (147 k-points) to 18 s (864 k-points) on 4 vCPUs, summing to 66 s.", "r²SCAN relaxation, 2 runs (6 atoms, 6 steps): 6 s (486 k-points) and 11 s (1,014 k-points) on 16 vCPUs (AMD EPYC).", "B3LYP relaxation (6 atoms, 147 k-points, 6 steps): 2.2 min on 16 vCPUs (AMD EPYC).", "Together these used 45 vCPU-minutes."]}}